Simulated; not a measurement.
{"formula": "C15H15O2RuS", "space_group": "P-1", "property": "orbital make-up of the electronic states", "method": {"name": "r²SCAN+rVV10, with Löwdin's projections of the states", "program": "our DFT code", "known_error": "In our tests on 61 crystals, our DFT code and VASP agreed within 0.05 eV on a centre and 1 point on a share nine times in ten, but another choice of orbitals often changes a share by 10 to 60% of itself, and typically moves a centre by 0.1 eV, or by 0.3 for an early metal's d and 0.7 for a metal's p."}, "notes": ["Our DFT code projects the states on free atoms' orbitals, made orthogonal by Löwdin's method, and our own script averages over energy, so counts and shares are approximate.", "A shell's centre is the mean energy of the middle 80% of its filled states, over all its element's atoms, and its marks are the means around their 10% and 90% points. Its count includes its share of the bonds, so a formally empty shell has one too.", "What a shell has below the lowest energy that is counted, as in the 2s bands of N, O and F, is left out, so its count can be short.", "Energies are from the valence-band top, and states are counted down to −12 eV. A shell may have gaps between its marks, so its centre is a mean and needn't be a level. Weight in a distant band can pull a mark far out, and the centre too.", "The shares of the highest filled and the lowest empty state are means over any states that are degenerate with them. Those within 0.3 eV can differ, since a flatter band nearby can outweigh that state.", "The rest of the states lies in shells that aren't named, such as most elements' outer s, or in no orbital, as between the atoms. Most metals' empty p shells aren't projected on, so their neighbours' counts and shares take in part of that weight.", "The remaining notes are on the crystal's structure and ground state.", "In a crystal of molecules, the gap in r²SCAN+rVV10 was typically 35 to 45% narrower than by G₀W₀ in our tests."], "structure": {"cell": {"a": 8.255, "b": 8.619, "c": 9.809, "alpha": 81.11, "beta": 74.81, "gamma": 83.4}, "sites": [["Ru", "2i", 0.0169, 0.095, 0.3724], ["H", "2i", 0.0685, 0.7402, 0.1008], ["H", "2i", 0.0598, 0.4552, 0.1378], ["H", "2i", 0.1021, 0.7182, 0.2729], ["H", "2i", 0.1035, 0.2855, 0.7478], ["H", "2i", 0.1423, 0.3797, -0.0264], ["H", "2i", 0.2075, 0.5601, 0.5973], ["H", "2i", 0.2564, 0.344, 0.1051], ["H", "2i", 0.3037, 0.9394, 0.9829], ["H", "2i", 0.3538, 0.9223, 0.1488], ["H", "2i", 0.3264, 0.1256, 0.5998], ["H", "2i", 0.3702, 0.1036, 0.0355], ["H", "2i", 0.3877, 0.0688, 0.7596], ["H", "2i", 0.4243, 0.9354, 0.6335], ["H", "2i", 0.3884, 0.5966, 0.193], ["H", "2i", 0.4614, 0.3495, 0.6159], ["C", "2i", 0.0145, 0.7702, 0.2088], ["C", "2i", 0.0116, 0.055, 0.7963], ["C", "2i", 0.0429, 0.2079, 0.1492], ["C", "2i", 0.1175, 0.0505, 0.1404], ["C", "2i", 0.114, 0.2526, 0.4242], ["C", "2i", 0.1299, 0.3547, 0.0885], ["C", "2i", 0.1356, 0.8007, 0.7848], ["C", "2i", 0.1689, 0.9181, 0.4459], ["C", "2i", 0.1676, 0.9642, 0.7509], ["C", "2i", 0.2619, 0.6677, 0.7629], ["C", "2i", 0.2959, 0.0018, 0.0737], ["C", "2i", 0.2843, 0.5565, 0.672], ["C", "2i", 0.3349, 0.0266, 0.6821], ["C", "2i", 0.4206, 0.4431, 0.6819], ["C", "2i", 0.5019, 0.4683, 0.7803], ["O", "2i", 0.1745, 0.3572, 0.4474], ["O", "2i", 0.3009, 0.8507, 0.4012], ["S", "2i", 0.4122, 0.6309, 0.861]], "relaxed_in": "r²SCAN+rVV10", "starting_structure": "a measured one from the Crystallography Open Database"}, "values": {"filled_shells": {"Ru 4d": {"electrons_per_atom": 6.9, "centre_eV": -2.94, "lower_mark_eV": -7.7, "upper_mark_eV": -1.0}, "H 1s": {"electrons_per_atom": 0.6, "centre_eV": -6.06, "lower_mark_eV": -9.7, "upper_mark_eV": -4.0}, "C 2p": {"electrons_per_atom": 2.8, "centre_eV": -5.73, "lower_mark_eV": -9.1, "upper_mark_eV": -2.2}, "O 2p": {"electrons_per_atom": 4.5, "centre_eV": -6.2, "lower_mark_eV": -9.1, "upper_mark_eV": -2.1}, "S 3p": {"electrons_per_atom": 3.8, "centre_eV": -4.15, "lower_mark_eV": -8.1, "upper_mark_eV": -1.8}}, "shares_within_0.3_eV_of_the_valence_band_top_percent": {"C 2p": 52, "O 2p": 24, "Ru 4d": 17, "H 1s": 3, "S 3p": 1, "the rest": 3}, "shares_within_0.3_eV_of_the_conduction_band_bottom_percent": {"Ru 4d": 41, "C 2p": 40, "O 2p": 5, "H 1s": 3, "S 3p": 1, "the rest": 10}, "shares_of_the_highest_filled_state_percent": {"C 2p": 55, "O 2p": 23, "Ru 4d": 15, "H 1s": 3, "S 3p": 1, "the rest": 3}, "shares_of_the_lowest_empty_state_percent": {"Ru 4d": 40, "C 2p": 40, "O 2p": 5, "H 1s": 4, "S 3p": 1, "the rest": 10}}, "ground_state": {"method": "r²SCAN+rVV10", "program": "our DFT code", "energy_above_hull_meV_per_atom": 181, "magnetic_order": "none"}, "notes_on_the_results": {"notes": ["The remaining notes are on the crystal's structure and ground state.", "Its volume ends 6% smaller than in the measured structure from which it began. The calculation leaves out thermal and zero-point expansion."]}, "run_times": {"this_property": ["Our DFT code, r²SCAN+rVV10 single point with density of states (68 atoms, 36 k-points, 294-point k-mesh for the density of states): 2.5 min on 16 vCPUs (AMD EPYC)."]}}